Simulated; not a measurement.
{"formula": "CaSb2Te4", "space_group": "R-3m", "property": "Seebeck coefficient against doping and temperature", "of": {"carriers": "electrons"}, "method": {"name": "Boltzmann equation at a constant relaxation time, on r²SCAN's bands with spin–orbit coupling and without rVV10", "program": "The DFT code and BoltzTraP2 26.3.1", "known_error": "In our tests on 18 doped crystals with gaps under 1 eV in r²SCAN, it missed 76 measured coefficients by 24 μV/K in the median, and nine in ten by under 100. Our checks add no k-points between the lines that a note describes, so a value can occasionally be off by several times what they show, above all where many bands cross near an edge, as in a supercell."}, "notes": ["The undoped values hang on the gap, and the coefficient above all on the assumption that electrons and holes have the same relaxation time. At 300 K they hold only for a perfect crystal, since a real one's defects can outnumber so few carriers.", "Each mass is that of one parabolic band with as many electrons and the same conductivity or Seebeck coefficient. Those are of the electrons alone, and count the undoped crystal's own among them.", "The values without an axis are for grains of all orientations side by side.", "While one sign of carrier conducts, the coefficient depends on how the relaxation time changes with energy, and not on its length. The second set of values has scattering in proportion to the density of states, which in doped crystals missed measurements by more, nearly always falling short, and sometimes had the wrong sign.", "Doping only moves the Fermi level in the static crystal's bands, which is crude at 10²¹ per cm³. Phonon drag and polarons are left out, and whether the crystal can be so doped or so heated isn't calculated.", "The remaining notes are on the crystal's structure and ground state.", "The ground state's two gaps alone don't show whether spin–orbit coupling has inverted the bands.", "Without spin–orbit coupling, a narrow gap in r²SCAN+rVV10 of a compound of Sb, Te, Hg or Tl can be too wide as well as too narrow.", "With spin–orbit coupling a gap in r²SCAN+rVV10 is usually too narrow, unless the bands are inverted, so it needn't be nearer the real one than the gap without."], "caution": "Some of these results are doubtful; see the notes after them.", "structure": {"cell": {"a": 4.341, "c": 42.361}, "sites": [["Ca", "3a", 0, 0, 0], ["Sb", "6c", 0, 0, 0.4254], ["Te", "6c", 0, 0, 0.1309], ["Te", "6c", 0, 0, 0.2885]], "relaxed_in": "r²SCAN+rVV10", "starting_structure": "a calculated one, made by putting other elements into a structure from the Materials Project or the Crystallography Open Database and relaxing it with the learned potential PET-OMat"}, "values": {"net_doping_per_cm3": [1e+18, 1e+19, 1e+20, 1e+21], "seebeck_coefficient_microvolt_per_K": {"300 K": [-292, -131, -54, -27], "600 K": [-320, -237, -114, -56], "900 K": [-106, -254, -171, -85]}, "seebeck_coefficient_with_scattering_by_density_of_states_microvolt_per_K": {"300 K": [-218, -54, 7, -14], "600 K": [-265, -135, -9, -19], "900 K": [-134, -166, -47, -20]}, "seebeck_coefficient_by_axis_microvolt_per_K": {"a": {"300 K": [-292, -132, -53, -25], "600 K": [-325, -237, -112, -53], "900 K": [-117, -256, -168, -80]}, "c": {"300 K": [-287, -121, -81, -41], "600 K": [-238, -239, -148, -87], "900 K": [13, -231, -214, null]}}, "conductivity_over_relaxation_time_1e18_per_ohm_m_s": {"300 K": [0.15, 1.3, 6.1, 31], "600 K": [0.13, 0.88, 5.5, 31], "900 K": [0.44, 0.77, 4.9, 30]}, "conductivity_over_relaxation_time_by_axis_1e18_per_ohm_m_s": {"a": {"300 K": [0.22, 1.8, 8.7, 43], "600 K": [0.18, 1.2, 7.8, 42], "900 K": [0.6, 1.1, 6.8, 40]}, "c": {"300 K": [0.028, 0.23, 0.86, 8.2], "600 K": [0.024, 0.15, 0.97, 8.9], "900 K": [0.11, 0.15, 0.98, 9.6]}}, "undoped_seebeck_coefficient_microvolt_per_K": {"300 K": -173, "600 K": -96, "900 K": -67}, "undoped_seebeck_coefficient_with_scattering_by_density_of_states_microvolt_per_K": {"300 K": -270, "600 K": -175, "900 K": -118}, "undoped_seebeck_coefficient_by_axis_microvolt_per_K": {"a": {"300 K": -206, "600 K": -113, "900 K": -79}, "c": {"300 K": 154, "600 K": 90, "900 K": 58}}, "undoped_conductivity_over_relaxation_time_1e18_per_ohm_m_s": {"300 K": 0.00082, "600 K": 0.073, "900 K": 0.42}, "undoped_conductivity_over_relaxation_time_by_axis_1e18_per_ohm_m_s": {"a": {"300 K": 0.0011, "600 K": 0.1, "900 K": 0.58}, "c": {"300 K": 0.00022, "600 K": 0.018, "900 K": 0.11}}, "undoped_carriers_of_each_sign_per_cm3": {"300 K": 3200000000000000.0, "600 K": 4.6e+17, "900 K": 3.9e+18}, "fermi_level_above_the_conduction_band_bottom_eV": {"300 K": [-0.02, 0.06, 0.2, 0.49], "600 K": [-0.11, 0.01, 0.17, 0.49], "900 K": [-0.14, -0.07, 0.13, 0.47]}, "conductivity_mass_in_electron_masses": {"300 K": [0.18, 0.22, 0.46, 0.9], "600 K": [0.29, 0.32, 0.51, 0.92], "900 K": [0.43, 0.44, 0.58, 0.94]}, "seebeck_mass_in_electron_masses": {"300 K": [0.21, 0.23, 0.4, 0.89], "600 K": [0.29, 0.31, 0.46, 0.95], "900 K": [0.41, 0.42, 0.54, 1.0]}, "highest_power_factor_over_relaxation_time_1e10_W_per_m_K2_s": {"300 K": 3.1, "600 K": 10, "900 K": 22}, "doping_at_that_power_factor_per_cm3": {"300 K": 5e+20, "600 K": 6e+20, "900 K": 1e+21}, "seebeck_coefficient_at_that_power_factor_microvolt_per_K": {"300 K": -41, "600 K": -70, "900 K": -85}, "with_a_coefficient_of_at_least_100_microvolt_per_K": {"highest_power_factor_over_relaxation_time_1e10_W_per_m_K2_s": {"300 K": 2.2, "600 K": 7.6, "900 K": 21}, "doping_at_that_power_factor_per_cm3": {"300 K": 1e+19, "600 K": 2e+20, "900 K": 6e+20}, "seebeck_coefficient_at_that_power_factor_microvolt_per_K": {"300 K": -127, "600 K": -100, "900 K": -100}}, "gap_of_these_bands_eV": 0.35}, "ground_state": {"method": "r²SCAN+rVV10", "program": "dft", "energy_above_hull_meV_per_atom": 39, "magnetic_order": "none"}, "notes_on_the_results": {"notes": ["The undoped crystal's own electrons and holes change the coefficient by 10 μV/K or more up to 10¹⁸ per cm³ at 600 K and up to 10¹⁹ at 900 K, and the second set's often at heavier doping and lower temperature too. Those values hang on the gap, and on giving electrons and holes the same relaxation time. r²SCAN usually makes a gap too narrow. HSE06 gives these bands a gap of 0.53 eV.", "The bands have a gap of 0.35 eV, against a gap of 0.69 eV without spin–orbit coupling.", "The sums count the calculated bands' states within 1.2 eV of the band edges, with BoltzTraP2's limit on the Fermi function's argument (fd._FD_XMAX) set to 60. For the second set, our script finds the mean squared velocity at each energy in bins of 0.005 meV, on up to eight randomly shifted k-meshes.", "BoltzTraP2 interpolated the bands from 530 k-points that symmetry leaves distinct, and misses further points near the edges by about 1 meV. The crystal's lattice planes lie up to 14.1 Å apart, so each k-point near a band edge was put on a line of 16 across the zone, at right angles to those planes. As a check, the sums were repeated with lines of half as many, and with a Fourier series that is smoother from one line to the next, each time with other random shifts. That changes the given tables of Seebeck coefficients and conductivities by 5% or less, with a coefficient's size taken as at least 86 μV/K and at most 500. Any that it changes by over 5%, or doesn't give, is null, as is an axis's coefficient wherever its conductivity is. So is any mass or power factor that rests on one, or itself changes by over 10%, or whose best doping isn't settled.", "The highest power factor is sought among the dopings of 10¹⁷ to 10²¹ per cm³ that give the coefficient the carriers' own sign, and leave the Fermi level within 0.5 eV of the gap. At 900 K it is still rising at one of those limits. At 300, 600 and 900 K its coefficient is under 100 μV/K in size, so the carriers' own conduction of heat would leave a poor thermoelectric."]}, "run_times": {"this_property": ["r²SCAN single point, 2 runs (7 atoms): 5 s (196 k-points) and 7 s (49 k-points) on 4 vCPUs.", "r²SCAN single point with band energies, 2 runs (7 atoms, 98 k-points): 4 s (bands at 3 k-points) and 18 s (bands at 88 k-points) on 4 vCPUs.", "r²SCAN+SOC single point with band energies, 4 runs (7 atoms, 100 k-points): from 27 s (bands at 20 k-points) to 53 s (bands at 37 k-points) on 4 vCPUs (Intel Xeon), summing to 2.7 min.", "r²SCAN+SOC single point with band energies, 2 runs (7 atoms, 100 k-points): 5.5 min (bands at 222 k-points) and 5.5 min (bands at 221 k-points) on 4 vCPUs (Intel Xeon).", "BoltzTraP2, band interpolation and Boltzmann transport, 3 runs (7 atoms, 9 bands): from 52 s (274 irreducible k-points) to 64 s (530 irreducible k-points) on 4 vCPUs (AMD EPYC), summing to 2.8 min.", "Together these used 68 vCPU-minutes."]}}